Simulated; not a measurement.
{"formula": "Er2O2Se", "space_group": "P-3m1", "property": "orbital make-up of the electronic states", "method": {"name": "r²SCAN, with Löwdin's projections of the states", "program": "our DFT code", "known_error": "In our tests on 61 crystals, our DFT code and VASP agreed within 0.05 eV on a centre and 1 point on a share nine times in ten, but another choice of orbitals often changes a share by 10 to 60% of itself, and typically moves a centre by 0.1 eV, or by 0.3 for an early metal's d and 0.7 for a metal's p."}, "notes": ["Our DFT code projects the states on free atoms' orbitals, made orthogonal by Löwdin's method, and our own script averages over energy, so counts and shares are approximate.", "A shell's centre is the mean energy of the middle 80% of its filled states, over all its element's atoms, and its marks are the means around their 10% and 90% points. Its count includes its share of the bonds, so a formally empty shell has one too.", "What a shell has below the lowest energy that is counted, as in the 2s bands of N, O and F, is left out, so its count can be short.", "Energies are from the valence-band top, and states are counted down to −12 eV. A shell may have gaps between its marks, so its centre is a mean and needn't be a level. Weight in a distant band can pull a mark far out, and the centre too.", "The shares of the highest filled and the lowest empty state are means over any states that are degenerate with them. Those within 0.3 eV can differ, since a flatter band nearby can outweigh that state.", "The rest of the states lies in shells that aren't named, such as most elements' outer s, or in no orbital, as between the atoms. Most metals' empty p shells aren't projected on, so their neighbours' counts and shares take in part of that weight.", "The d shell of Er is wide enough to take in part of the neighbours' states, so its weight in the filled states can be too high.", "These states are calculated without spin–orbit coupling, which would split Se 4p.", "The remaining notes are on the crystal's structure and ground state.", "Er is calculated as trivalent, with its 4f electrons held in the core, so their moment and levels are left out. Its PAW file is pslibrary's, regenerated with an added f projector that was set by agreement with VASP.", "The gap in r²SCAN is usually too narrow, but the 4f levels that are left out, above all Pr's and Tb's, can really lie inside a wide gap, and make the real one narrower still."], "values": {"filled_shells": {"Er 5d": {"electrons_per_atom": 1.3, "centre_eV": -3.64, "lower_mark_eV": -4.9, "upper_mark_eV": -1.6}, "O 2p": {"electrons_per_atom": 4.9, "centre_eV": -3.64, "lower_mark_eV": -4.8, "upper_mark_eV": -2.1}, "Se 4p": {"electrons_per_atom": 4.7, "centre_eV": -1.98, "lower_mark_eV": -4.0, "upper_mark_eV": -0.7}}, "shares_within_0.3_eV_of_the_valence_band_top_percent": {"Se 4p": 84, "Er 5d": 8, "O 2p": 7, "the rest": 1}, "shares_within_0.3_eV_of_the_conduction_band_bottom_percent": {"Er 5d": 79, "O 2p": 8, "Se 4p": 1, "the rest": 12}, "shares_of_the_highest_filled_state_percent": {"Se 4p": 87, "O 2p": 8, "Er 5d": 4, "the rest": 1}, "shares_of_the_lowest_empty_state_percent": {"Er 5d": 88, "O 2p": 7, "the rest": 5}}, "structure": {"cell": {"a": 3.779, "c": 6.724}, "sites": [["Er", "2d", "1/3", "2/3", 0.2918], ["O", "2d", "1/3", "2/3", 0.6253], ["Se", "1a", 0, 0, 0]], "relaxed_in": "r²SCAN", "starting_structure": "a measured one from the Crystallography Open Database"}, "ground_state": {"method": "r²SCAN", "program": "our DFT code", "energy_above_hull_meV_per_atom": 0, "magnetic_order_without_4f_moments": "none"}, "notes_on_the_results": {"notes": ["The remaining notes are on the crystal's structure and ground state.", "An estimate puts this formula's other structure higher. It rests on a stored DFT result in VASP's r²SCAN, shifted by a fit to the scale of our DFT code's r²SCAN. Only the shift depends on a structure that a learned potential relaxed."]}, "run_times": {"this_property": ["Our DFT code, r²SCAN single point with density of states (5 atoms, 256 k-points, 2,601-point k-mesh for the density of states): 14 s on 4 vCPUs (AMD EPYC)."]}}